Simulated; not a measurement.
{"formula": "La4Bi2O9", "space_group": "P1", "property": "Pockels effect", "method": {"name": "r²SCAN perturbation theory for χ⁽²⁾, the Raman tensors, the Born charges and the vibrations at Γ, in a clamped cell at 0 K and at low optical frequency", "program": "The DFT code, with our own scripts for combining those by Veithen, Gonze and Ghosez's formula", "known_error": "In our tests on ten bulk crystals with gaps over 1.5 eV in r²SCAN, a main entry was typically 16% from the measured one and 0.6 to 1.3 times it, but three or four times off against films of AlN and GaN, and other entries were rougher."}, "notes": ["r is in Voigt's notation, with x along a and y in the plane of a and b. Symmetry gives the entries that aren't listed, and all change sign in the inverted crystal.", "Each largest value is over all polarisations of the light and directions of the field. The field's sense, which isn't given, is the one that makes r positive, and its parts' signs follow that.", "A field E changes the refractive index n by −n³rE/2.", "The electrons' and the ions' parts are given for the six largest entries only.", "Where a cation has a lone pair, as Pb, Bi and Sn can, r²SCAN can greatly overstate the polar distortion, as it did in PbTiO₃ and Sn₂P₂S₆.", "The tests that give the known error had no compound of Bi.", "The values leave out spin–orbit coupling.", "The remaining notes are on the crystal's structure and ground state.", "With spin–orbit coupling a gap in r²SCAN is usually too narrow, so it needn't be nearer the real one than the gap without."], "caution": "The crystal's structure or ground state is in some doubt; see the notes after the results.", "values": {"largest_r_pm_per_V": 9.62, "largest_n3r_pm_per_V": 81.7, "largest_n3r_over_the_permittivity_along_the_field_pm_per_V": 4.19, "of_the_largest_r": {"light_polarised": "at θ = 69° from z and φ = −140° from x", "field": "at θ = 88° from z and φ = −140° from x", "electrons_part_pm_per_V": 1.89, "ions_part_pm_per_V": 7.74, "clamped_permittivity_along_the_field": 23.9, "vibrations_that_give_most": [{"frequency_cm-1": 84, "part_pm_per_V": 2.91, "kinetic_energy": "44% on La, 31% on Bi and 25% on O"}, {"frequency_cm-1": 218, "part_pm_per_V": 2.1, "kinetic_energy": "77% on O and 16% on La"}]}, "of_the_largest_n3r_over_the_permittivity": {"light_polarised": "at θ = 79° from z and φ = −142° from x", "field": "at θ = 55° from z and φ = −167° from x", "refractive_index": 2.051, "r_pm_per_V": 7.29, "electrons_part_pm_per_V": 1.72, "ions_part_pm_per_V": 5.57, "clamped_permittivity_along_the_field": 15.0, "vibrations_that_give_most": [{"frequency_cm-1": 84, "part_pm_per_V": 1.77, "kinetic_energy": "44% on La, 31% on Bi and 25% on O"}, {"frequency_cm-1": 218, "part_pm_per_V": 1.41, "kinetic_energy": "77% on O and 16% on La"}]}, "r_pm_per_V": {"r11": -5.55, "r22": -3.35, "r52": 3.06, "r41": 2.8, "r21": -2.52, "r61": -2.46, "r33": -2.43, "r12": -2.26, "r62": -2.19, "r63": 1.4, "r43": 1.18, "r31": -1.02, "r42": 0.96, "r23": -0.63, "r53": -0.6, "r13": -0.38, "r51": 0.33, "r32": 0.28}, "electrons_parts_pm_per_V": {"r11": -0.86, "r22": -0.76, "r52": 1.1, "r41": 1.1, "r21": -0.19, "r61": -0.38}, "ions_parts_pm_per_V": {"r11": -4.69, "r22": -2.59, "r52": 1.96, "r41": 1.7, "r21": -2.33, "r61": -2.08}, "refractive_indices_for_light_polarised": {"at θ = 37° from z and φ = 159° from x": 1.96, "at θ = 57° from z and φ = −51° from x": 2.019, "at θ = 75° from z and φ = 48° from x": 2.077}}, "structure": {"cell": {"a": 5.815, "b": 5.842, "c": 9.325, "alpha": 108.78, "beta": 93.94, "gamma": 92.45}, "sites": [["La", "1a", 0, 0, 0], ["La", "1a", 0.0092, 0.3597, 0.723], ["La", "1a", 0.0465, 0.6783, 0.3611], ["La", "1a", 0.5638, 0.4941, 0.0176], ["Bi", "1a", 0.4609, 0.8434, 0.7441], ["Bi", "1a", 0.6219, 0.0811, 0.3179], ["O", "1a", 0.1668, 0.598, 0.5796], ["O", "1a", 0.2702, 0.1703, 0.8591], ["O", "1a", 0.2928, 0.7077, 0.9003], ["O", "1a", 0.3832, 0.7468, 0.2599], ["O", "1a", 0.7608, 0.6578, 0.844], ["O", "1a", 0.7666, 0.1747, 0.8648], ["O", "1a", 0.8241, 0.8332, 0.1748], ["O", "1a", 0.837, 0.3302, 0.2028], ["O", "1a", 0.8519, 0.0498, 0.4926]], "relaxed_in": "r²SCAN", "starting_structure": "a calculated one from the Materials Project"}, "ground_state": {"method": "r²SCAN", "program": "dft", "energy_above_hull_meV_per_atom": 96, "magnetic_order": "none"}, "notes_on_the_results": {"notes": ["The electrons' response keeps r²SCAN's own gap, which is about 3.0 eV on its k-mesh, though a mesh can miss the band edges. The cell is clamped, as above its acoustic resonances, so the part that a piezoelectric strain adds is left out.", "The product n³r is largest for about the same light and field as r.", "The remaining notes are on the crystal's structure and ground state.", "The crystal's relaxation moved far from the starting structure.", "Without spin–orbit coupling, a wide gap in r²SCAN of an oxide of Bi is typically within about 10% of the measured edge of absorption."]}, "run_times": {"this_property": ["r²SCAN DFPT Raman tensors and χ⁽²⁾ with their ground state (15 atoms, 18 k-points, further k-points of its own for the field's response): 94 s on 16 vCPUs (AMD EPYC).", "r²SCAN DFPT Γ-point phonons, permittivity and Born charges with their ground state (15 atoms, 36 k-points, further k-points of its own for the field's response): 65 s on 16 vCPUs (AMD EPYC).", "Together these used 42 vCPU-minutes."]}}